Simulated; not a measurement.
{"formula": "Sr2VO4", "space_group": "P2_1/c", "property": "effective masses", "method": {"name": "r²SCAN+U without spin–orbit coupling or phonons, as the bare bands' conductivity masses, averaged over each edge's carriers at 300 K", "program": "The DFT code and BoltzTraP2 26.3.1"}, "notes": ["A carrier's mass is the harmonic mean over directions.", "The distance to the next band is the least at one k-point, among the states within 0.1 eV of the edge.", "The moments are held in their order, which a real crystal may have lost at 300 K. Another order, even of nearly the same energy, can halve or double a heavy mass.", "Values are capped at 50 mₑ. A heavier mass is only rough, and the interpolation's noise can make it far too light.", "These masses can depend strongly on the U, and with the same U two codes differed by a quarter in one of our tests. Real carriers in such a crystal may hop as small polarons, which are left out.", "Coordinates of k are in the reciprocal axes of the conventional cell.", "The remaining notes are on the crystal's structure and ground state.", "r²SCAN+U can choose the wrong magnetic order, or give one to a crystal that really has none.", "A U can give moments to a compound with one d electron that really has none, as it does the metal SrVO₃, and VO₂, whose ions really pair."], "caution": "Some of these results are doubtful; see the notes after them.", "structure": {"cell": {"a": 5.978, "b": 7.307, "c": 10.887, "beta": 116.88}, "sites": [["Sr", "4e", 0.012, 0.0061, 0.2996], ["Sr", "4e", 0.2965, 0.6536, 0.568], ["V", "4e", 0.3513, 0.218, 0.5835], ["O", "4e", 0.1404, 0.1641, 0.1332], ["O", "4e", 0.2694, 0.5148, 0.0719], ["O", "4e", 0.2783, 0.1619, 0.9249], ["O", "4e", 0.3159, 0.7398, 0.814]], "relaxed_in": "r²SCAN+U (U = 1 eV on V)", "starting_structure": "a guess, made by putting other elements into another crystal's structure, and relaxing or resizing it with learned potentials"}, "values": {"electron_mass_mₑ": 21, "electron_masses_by_direction_mₑ": {"along b": 7.9, "at 26° from [101]": "over 50", "at 9° from [10−1]": "over 50"}, "electron_density_of_states_mass_mₑ": 18, "effective_density_of_conduction_states_at_300_K_per_cm3": 1.9e+21, "conduction_bottom_at": "near k = (0.28, 0, −0.7)", "distance_to_the_next_conduction_band_of_its_spin_eV": 0.0, "hole_mass_mₑ": 23, "hole_masses_by_direction_mₑ": {"along b": 16, "at 2° from a": 17, "at 2° from the normal to the ab plane": "over 50"}, "hole_density_of_states_mass_mₑ": 20, "effective_density_of_valence_states_at_300_K_per_cm3": 2.2e+21, "valence_top_at": "near k = (0.5, 0.42, −0.5)", "distance_to_the_next_valence_band_of_its_spin_eV": 0.0}, "ground_state": {"method": "r²SCAN+U", "program": "dft", "energy_above_hull_meV_per_atom": 20, "magnetic_order": "antiferromagnetic", "kind_of_order_is_decided_in_this_method": false}, "notes_on_the_results": {"notes": ["Electrons, whose edge lies at a point near k = (0.28, 0, −0.7): 7.90 mₑ along b, 110 at 26° from [101] and 120 at 9° from [10−1], with a harmonic mean of 20.8. Their density-of-states mass, with all bands and valleys, is 17.6 mₑ. At the edge's own wavevector, the next band of its spin lies 0.04 eV higher. Among the states within 0.1 eV of the edge, that vertical distance falls to zero.", "Holes, whose edge lies at a point near k = (0.5, 0.42, −0.5): 15.8 mₑ along b, 17.1 at 2° from a and 120 at 2° from the normal to the ab plane, with a harmonic mean of 23.1. Their density-of-states mass, with all bands and valleys, is 19.7 mₑ. At the edge's own wavevector, the next band of its spin lies 0.01 eV lower. Among the states within 0.1 eV of the edge, that vertical distance falls to zero.", "HSE06 puts the conduction bottom at zone-boundary point k = (0, 0, 0.5), so the electrons' masses may differ from these.", "HSE06 puts the valence top at Γ, so the holes' masses may differ from these.", "The gap of these bands, 1.20 eV, is well under HSE06's, 2.81, but HSE06 can overstate the gaps of such compounds, so either may be the nearer.", "The remaining notes are on the crystal's structure and ground state.", "Another structure of this formula, a measured one (COD 1008477) in space group I4/mmm, lies 20 meV per atom below the crystal.", "The magnetic order is undecided, since the lowest states are too close to rank with confidence.", "The gap depends on the order: in r²SCAN+U and on the same k-points, another state, with a net moment of 1.0 μB per formula unit, has a gap that is 0.17 eV narrower."], "on_the_method": {"known_error": "We have no test on magnets or on bands as narrow as its electrons' and holes', whose masses depend strongly on the functional and the U, and whose real carriers often hop as small polarons."}}, "run_times": {"this_property": ["r²SCAN+U single point with band energies, 5 runs (28 atoms, 90 k-points, spin-polarised): from 33 s (bands at 2 k-points) to 3.5 min (bands at 320 k-points) on 16 vCPUs (AMD EPYC), summing to 10 min.", "BoltzTraP2, band interpolation and Boltzmann transport (28 atoms, 8 bands, 212 irreducible k-points): 5 s on 4 vCPUs (Intel Xeon).", "Together these used 2.7 vCPU-hours."]}}